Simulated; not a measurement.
{"series": "The ions of HfMe₃₋ₙFₙ, in the gas", "what_changes": "the number of Me ligands that F replaces, n", "about": "These values are gathered from the members' own records, and the series may have further members that aren't given here. A pair of members is compared in the methods that have both. The methods disagree on it if two put it in opposite orders, each by more than any stated margin, and it's otherwise too close to tell if one is within that margin. Signs are counted likewise. A percentage is null where the mean size is within the margin. Agreement between methods doesn't show that they're right.", "quantities": [{"quantity": "the vertical ionisation energy, in eV", "methods_and_checks": ["Single points in PySCF, in a triple-zeta basis with diffuse functions (quadruple zeta for CCSD(T)), on ωB97X-D3(BJ) structures, with a shared spin–orbit shift and, unless the value is vertical, zero-point energy. A member may never have been made. The check that follows covers only the members that are marked as within it. On 24 measured vertical ionisation energies of transition metals' compounds (d⁰ and d¹⁰ halides and oxides, metallocenes and two carbonyls), ωB97M-V is off by a mean of 0.22 eV (2.3%), which passes the limit of 5% that was set beforehand, as do its trends."], "members": [{"member": "HfMe3", "ωB97M-V": 6.52, "PBE0-D3(BJ)": 6.55, "r²SCAN-D4": 6.62, "B2GP-PLYP-D3(BJ)": 6.54, "CCSD(T)": 6.58}, {"member": "HfMeF2", "ωB97M-V": 7.68, "PBE0-D3(BJ)": 7.77, "r²SCAN-D4": 7.83, "B2GP-PLYP-D3(BJ)": 7.72, "CCSD(T)": 7.7}, {"member": "HfF3", "ωB97M-V": 8.34, "PBE0-D3(BJ)": 8.46, "r²SCAN-D4": 8.49, "B2GP-PLYP-D3(BJ)": 8.38, "CCSD(T)": 8.32}], "agreement": {"margin": 0.05, "all methods": {"on_each_member's_sign": {"agree": 3, "disagree": 0}, "on_each_pair's_order": {"agree": 3, "disagree": 0}}, "PBE0-D3(BJ) against ωB97M-V": {"on_each_member's_sign": {"agree": 3, "disagree": 0}, "on_each_pair's_order": {"agree": 3, "disagree": 0}, "mean_difference": 0.08, "mean_absolute_difference_as_percent_of_the_mean_size": 1.1, "mean_absolute_difference_in_changes_between_members_as_percent_of_their_mean_size": 4.9}, "r²SCAN-D4 against ωB97M-V": {"on_each_member's_sign": {"agree": 3, "disagree": 0}, "on_each_pair's_order": {"agree": 3, "disagree": 0}, "mean_difference": 0.133, "mean_absolute_difference_as_percent_of_the_mean_size": 1.8, "mean_absolute_difference_in_changes_between_members_as_percent_of_their_mean_size": 2.7}, "B2GP-PLYP-D3(BJ) against ωB97M-V": {"on_each_member's_sign": {"agree": 3, "disagree": 0}, "on_each_pair's_order": {"agree": 3, "disagree": 0}, "mean_difference": 0.0333, "mean_absolute_difference_as_percent_of_the_mean_size": 0.4, "mean_absolute_difference_in_changes_between_members_as_percent_of_their_mean_size": 1.1}, "CCSD(T) against ωB97M-V": {"on_each_member's_sign": {"agree": 3, "disagree": 0}, "on_each_pair's_order": {"agree": 3, "disagree": 0}, "mean_difference": 0.02, "mean_absolute_difference_as_percent_of_the_mean_size": 0.4, "mean_absolute_difference_in_changes_between_members_as_percent_of_their_mean_size": 4.4}}}, {"quantity": "the adiabatic ionisation energy, in eV", "methods_and_checks": ["Single points in PySCF, in a triple-zeta basis with diffuse functions (quadruple zeta for CCSD(T)), on ωB97X-D3(BJ) structures, with a shared spin–orbit shift and, unless the value is vertical, zero-point energy. A member may never have been made. Each ion has the lowest form that any start reached. Other isomers weren't searched for, and may lie lower. The check that follows covers only the members that are marked as within it. On 23 measured adiabatic ionisation energies of transition metals' compounds (small oxides, carbonyls, Cp compounds and three monofluorides), ωB97M-V is off by a mean of 0.22 eV (2.9%), which passes the limit of 5% that was set beforehand, as do its trends."], "members": [{"member": "HfMe3", "ωB97M-V": 6.19, "PBE0-D3(BJ)": 6.17, "r²SCAN-D4": 6.19, "B2GP-PLYP-D3(BJ)": 6.18, "CCSD(T)": 6.27}, {"member": "HfMeF2", "ωB97M-V": 7.26, "PBE0-D3(BJ)": 7.28, "r²SCAN-D4": 7.28, "B2GP-PLYP-D3(BJ)": 7.3, "CCSD(T)": 7.32}, {"member": "HfF3", "ωB97M-V": 7.99, "PBE0-D3(BJ)": 8.05, "r²SCAN-D4": 8.05, "B2GP-PLYP-D3(BJ)": 8.05, "CCSD(T)": 8.03}], "agreement": {"margin": 0.05, "all methods": {"on_each_member's_sign": {"agree": 3, "disagree": 0}, "on_each_pair's_order": {"agree": 3, "disagree": 0}}, "PBE0-D3(BJ) against ωB97M-V": {"on_each_member's_sign": {"agree": 3, "disagree": 0}, "on_each_pair's_order": {"agree": 3, "disagree": 0}, "mean_difference": 0.02, "mean_absolute_difference_as_percent_of_the_mean_size": 0.5, "mean_absolute_difference_in_changes_between_members_as_percent_of_their_mean_size": 4.4}, "r²SCAN-D4 against ωB97M-V": {"on_each_member's_sign": {"agree": 3, "disagree": 0}, "on_each_pair's_order": {"agree": 3, "disagree": 0}, "mean_difference": 0.0267, "mean_absolute_difference_as_percent_of_the_mean_size": 0.4, "mean_absolute_difference_in_changes_between_members_as_percent_of_their_mean_size": 3.3}, "B2GP-PLYP-D3(BJ) against ωB97M-V": {"on_each_member's_sign": {"agree": 3, "disagree": 0}, "on_each_pair's_order": {"agree": 3, "disagree": 0}, "mean_difference": 0.03, "mean_absolute_difference_as_percent_of_the_mean_size": 0.5, "mean_absolute_difference_in_changes_between_members_as_percent_of_their_mean_size": 3.9}, "CCSD(T) against ωB97M-V": {"on_each_member's_sign": {"agree": 3, "disagree": 0}, "on_each_pair's_order": {"agree": 3, "disagree": 0}, "mean_difference": 0.06, "mean_absolute_difference_as_percent_of_the_mean_size": 0.8, "mean_absolute_difference_in_changes_between_members_as_percent_of_their_mean_size": 2.2}}}, {"quantity": "the adiabatic electron affinity, in eV", "methods_and_checks": ["Single points in PySCF, in a triple-zeta basis with diffuse functions (quadruple zeta for CCSD(T)), on ωB97X-D3(BJ) structures, with a shared spin–orbit shift and, unless the value is vertical, zero-point energy. A member may never have been made. Each ion has the lowest form that any start reached. Other isomers weren't searched for, and may lie lower. The check that follows covers only the members that are marked as within it. On 36 measured adiabatic electron affinities of transition metals' compounds (mostly oxides and carbonyls, with only two halides), ωB97M-V is off by a mean of 0.20 eV (9.8%), which passes the limit of 12% that was set beforehand, as do its trends."], "members": [{"member": "HfMe3", "ωB97M-V": 0.42, "PBE0-D3(BJ)": 0.38, "r²SCAN-D4": 0.35, "B2GP-PLYP-D3(BJ)": 0.53, "CCSD(T)": 0.68}, {"member": "HfMeF2", "ωB97M-V": 0.9, "PBE0-D3(BJ)": 0.82, "r²SCAN-D4": 0.74, "B2GP-PLYP-D3(BJ)": 0.93, "CCSD(T)": 1.05}, {"member": "HfF3", "ωB97M-V": 1.24, "PBE0-D3(BJ)": 1.12, "r²SCAN-D4": 1.02, "B2GP-PLYP-D3(BJ)": 1.23, "CCSD(T)": 1.33}], "agreement": {"margin": 0.05, "all methods": {"on_each_member's_sign": {"agree": 3, "disagree": 0}, "on_each_pair's_order": {"agree": 3, "disagree": 0}}, "PBE0-D3(BJ) against ωB97M-V": {"on_each_member's_sign": {"agree": 3, "disagree": 0}, "on_each_pair's_order": {"agree": 3, "disagree": 0}, "mean_difference": -0.08, "mean_absolute_difference_as_percent_of_the_mean_size": 9.4, "mean_absolute_difference_in_changes_between_members_as_percent_of_their_mean_size": 9.8}, "r²SCAN-D4 against ωB97M-V": {"on_each_member's_sign": {"agree": 3, "disagree": 0}, "on_each_pair's_order": {"agree": 3, "disagree": 0}, "mean_difference": -0.15, "mean_absolute_difference_as_percent_of_the_mean_size": 17.6, "mean_absolute_difference_in_changes_between_members_as_percent_of_their_mean_size": 18.3}, "B2GP-PLYP-D3(BJ) against ωB97M-V": {"on_each_member's_sign": {"agree": 3, "disagree": 0}, "on_each_pair's_order": {"agree": 3, "disagree": 0}, "mean_difference": 0.0433, "mean_absolute_difference_as_percent_of_the_mean_size": 5.9, "mean_absolute_difference_in_changes_between_members_as_percent_of_their_mean_size": 14.6}, "CCSD(T) against ωB97M-V": {"on_each_member's_sign": {"agree": 3, "disagree": 0}, "on_each_pair's_order": {"agree": 3, "disagree": 0}, "mean_difference": 0.167, "mean_absolute_difference_as_percent_of_the_mean_size": 19.5, "mean_absolute_difference_in_changes_between_members_as_percent_of_their_mean_size": 20.7}}}, {"quantity": "the peak of the total cross section for ionisation by electrons, in Å²", "methods_and_checks": ["The binary-encounter-Bethe (BEB) model, on PySCF's Hartree–Fock orbitals with its threshold moved to DFT's ionisation energy, or on G₀W₀'s levels from ωB97X-D3(BJ). Both have core potentials beyond Ne. On 1 measured peak cross section of a transition metal's compound, BEB on Hartree–Fock's levels is off by 0.30 Å² (2.0%), but that is too few to judge."], "members": [{"member": "HfMe3", "BEB on Hartree–Fock's levels": 14.4, "BEB on G₀W₀'s levels": 16.2}, {"member": "HfMeF2", "BEB on Hartree–Fock's levels": 8.77, "BEB on G₀W₀'s levels": 10.1}, {"member": "HfF3", "BEB on Hartree–Fock's levels": 6.42, "BEB on G₀W₀'s levels": 7.66}], "agreement": {"BEB on G₀W₀'s levels against BEB on Hartree–Fock's levels": {"on_each_member's_sign": {"agree": 3, "disagree": 0}, "on_each_pair's_order": {"agree": 3, "disagree": 0}, "mean_difference": 1.46, "mean_absolute_difference_as_percent_of_the_mean_size": 14.8, "mean_absolute_difference_in_changes_between_members_as_percent_of_their_mean_size": 7.0}}}, {"quantity": "the mean static electronic polarisability, in Å³", "methods_and_checks": ["ωB97M-V without its VV10 term, in PySCF, with all electrons in x2c-TZVPPall and diffuse functions. The polarisability is the electronic part alone, from the dipole in small static fields. The check that follows covers only the members that are marked as within it. On 16 measured polarisabilities (of hydrides, halides, three metallocenes and OsO4), ωB97M-V is off by a mean of 0.31 Å³ (3.6%), which passes the limit of 6% that was set beforehand, as do its trends."], "members": [{"member": "HfMe3", "ωB97M-V": 14.5}, {"member": "HfMeF2", "ωB97M-V": 9.2}, {"member": "HfF3", "ωB97M-V": 6.78}]}]}